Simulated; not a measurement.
{"formula": "Ta4Ru5Ge", "space_group": "P4/mmm", "property": "electric field gradients and quadrupole couplings", "method": {"name": "r²SCAN", "program": "dft", "known_error": "In our tests on 74 crystals, 83 quadrupole couplings of various elements lay typically 10% from the measured ones, and within 25% four times in five, though small ones can be far off."}, "notes": ["The gradients are for atoms at rest. Vzz is the tensor's principal value of largest size. A coupling is the size of eQVzz/h, for the isotope's tabulated quadrupole moment Q (Stone, IAEA, INDC(NDS)-0833, 2021). A site's number counts its element's sites in the structure's order.", "Spin–orbit coupling is left out, which can move the gradients at and beside Ta. In our tests it moved some heavy elements' by next to nothing, and Bi's in Bi₂Se₃ by over half."], "caution": "Some of these results are doubtful; see the notes after them.", "values": {"sites": {"Ta1": {"Vzz_1e21_V_per_m2": -0.82, "asymmetry": 0.0, "isotope": "181Ta", "quadrupole_coupling_size_MHz": 62.7, "highest_NQR_line_MHz": 13.4}, "Ta2": {"Vzz_1e21_V_per_m2": 11.6, "asymmetry": 0.0, "isotope": "181Ta", "quadrupole_coupling_size_MHz": 889, "highest_NQR_line_MHz": 191}, "Ru1": {"Vzz_1e21_V_per_m2": 3.2, "asymmetry": 0.0, "isotope": "101Ru", "quadrupole_coupling_size_MHz": 35.5, "highest_NQR_line_MHz": 10.7}, "Ru2": {"Vzz_1e21_V_per_m2": 1.94, "asymmetry": 0.0, "isotope": "101Ru", "quadrupole_coupling_size_MHz": 21.5, "highest_NQR_line_MHz": 6.46}, "Ru3": {"Vzz_1e21_V_per_m2": -3.74, "asymmetry": 0.0, "isotope": "101Ru", "quadrupole_coupling_size_MHz": 41.6, "highest_NQR_line_MHz": 12.5}, "Ge": {"Vzz_1e21_V_per_m2": -3.92, "asymmetry": 0.0, "Vzz_axis": "along c", "isotope": "73Ge", "quadrupole_coupling_size_MHz": 18.6, "highest_NQR_line_MHz": 3.1}}}, "structure": {"cell": {"a": 3.042, "c": 16.524}, "sites": [["Ta", "2g", 0, 0, 0.1037], ["Ta", "2g", 0, 0, 0.3076], ["Ru", "1c", 0.5, 0.5, 0], ["Ru", "2h", 0.5, 0.5, 0.2106], ["Ru", "2h", 0.5, 0.5, 0.4106], ["Ge", "1b", 0, 0, 0.5]], "relaxed_in": "r²SCAN", "starting_structure": "a calculated one from the Alexandria database"}, "ground_state": {"method": "r²SCAN", "program": "dft", "energy_above_hull_meV_per_atom": 93, "magnetic_order": "none"}, "notes_on_the_results": {"notes": ["By Löwdin's projections, Ge's p orbital along the axis of Vzz holds 1.02 electrons, and the two across it 0.89 each on average. These counts move charge from anions to cations, so they compare only between sites with like neighbours, and to about 0.03 electron. In our tests an imbalance of under 0.2 electron followed the gradient poorly.", "At Ta1, Ta2, Ru1, Ru2 and Ru3, a coarser mesh of k-points may change the gradient by up to a quarter, or by 0.04 × 10²¹ V/m² where it is small."]}, "run_times": {"this_property": ["r²SCAN single point with electric field gradients, 2 runs (10 atoms): 11 s (1,350 k-points) and 19 s (2,646 k-points) on 16 vCPUs (AMD EPYC).", "r²SCAN single point (10 atoms, 576 k-points): 17 s on 4 vCPUs (AMD EPYC).", "Together these used 9.1 vCPU-minutes."]}}